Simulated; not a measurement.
{"material": "amorphous SiO₂/largely crystalline HfO₂ with an oxide layer of 75% Sc and 25% Ti", "family": "dipole layers between amorphous silica and largely crystalline hafnia", "design": {"dopant": "Ti", "codopant": "Sc", "share": 75}, "added_cations_1e14_per_cm2": {"Sc": 5.44, "Ti": 1.81}, "method": "Learned potentials made this structure. NEP89 quenched the two films, and PET-MAD relaxed them, and then, with every mass set to 25 u, melted the middle of the stack at 5000 K, held it at 3200 K for 4.5 ps, cooled it to 1400 K in 9 ps and then to 100 K, and relaxed it. r²SCAN at 500 eV (PAW, Γ point, dipole correction) then relaxed it for up to 12 steps, towards 0.12 eV/Å. Atoms tagged 0 stayed where the potentials put them, and those tagged 2 moved as one body. The undoped stacks' and crystalline oxides' values were calculated beforehand in the DFT code, with the same PAW files. A threshold shift is the vacuum step of a blank, which is the same stack with a layer of HfO₂, less this stack's.", "check_against_measurements": "This method missed its check: for six elements, differences between mean shifts were 0.32 V off, where 0.25 was allowed and predicting no change gives 0.44. That supports a large change's direction, and not its size. The other quantities are unchecked. Measured with Sc alone, in other stacks: −0.05 V for a whole film of its oxide, with fixed charge taken out (Adachi et al., ECS Transactions 11(4), 157, 2007). Measured with Ti alone, in other stacks: about +0.25 V for 1 nm of its oxide (Maeng et al., Applied Physics Letters 96, 082905, 2010).", "limits": "There is no silicon channel, gate metal or fixed charge, and the layer was put at the interface by hand. The potentials have no explicit long-range electrostatics. PET-MAD's energies favour large dipoles more than r²SCAN's do, so it probably exaggerates differences between layers. The slab's free faces can set its gap. The melt's height is fixed by an assumed volume for each oxide, which the added thickness mostly repeats.", "note": "This is one small glass. Its step scatters from glass to glass by 0.6 to 1.2 V, depending on the layer, so only the mean of many is a prediction. A state's shares are as the DFT code divides it among the atoms, and another division would give other shares.", "zero_of_the_shifts": "The blank only adds HfO₂ to HfO₂, which should shift nothing, yet its vacuum step lies 0.26 ± 0.05 V from that of the stack with no layer, for an unknown cause. So the zero of these shifts is unsure by about that much, and those from the blank were mostly more negative than the measured ones. This layer's mean shift is negative from the blank and positive from the stack with no layer, so the calculation doesn't show which way it moves a threshold.", "threshold_shift_of_all_cells_V": {"mean": -0.134, "standard_error": 0.06, "cells": 128, "mean_from_the_stack_with_no_layer": 0.131}, "r2SCAN": {"vacuum_step_hafnia_less_silica_eV": -1.117, "slab_gap_eV": 3.357, "highest_filled_state_shares": {"O": 0.95, "Si": 0.0, "Hf": 0.03, "Sc": 0.02, "Ti": 0.0}, "lowest_empty_state_shares": {"O": 0.2, "Si": 0.02, "Hf": 0.0, "Sc": 0.01, "Ti": 0.77}, "threshold_shift_V": 0.57, "largest_force_left_eV_per_angstrom": 0.109, "dopants": {"Sc": {"effective_coordination_number": 4.93, "oxygen_bond_angstrom": 2.079, "share_of_its_oxygens_on_Si": 0.36, "share_of_its_oxygens_on_Hf": 0.76}, "Ti": {"effective_coordination_number": 3.91, "oxygen_bond_angstrom": 1.819, "share_of_its_oxygens_on_Si": 0.88, "share_of_its_oxygens_on_Hf": 0.12}}, "Si_O_Si_bridges": 39, "oxygens_on_one_Si": 18, "O_O_bonds": 0}, "structure_from_the_learned_potentials": {"cell_angstrom": [10.5, 10.5, 29.0], "elements": "O O Si Si O O O O O Si O O O Si Si Si O O Si O Si O O Si O Si O Si O O O O O O O Si Si O Si O Si Si Si O O O Si Si O Si O O O O Si O O Si O O O O O O Si O O O O O Si O Hf O O O O Hf Hf Hf O O O O O Hf O Hf O Hf O O O O Hf Hf O O Hf O O O Hf Hf Hf O O O O Hf O O Hf O O Hf Hf O O O O O O O O Hf O Hf O O O O Hf O O O Hf Hf O Hf O O Hf O O Sc O O Sc Sc Sc Sc O O O O O O O O Sc O Ti O Ti", "tags": "010111000101001111101011001110110110000000100001010000011011101101010011221212221111212121112222121211121222112221121122122111121112122122211212111111111111111111111", "positions_angstrom": [[4.548, 9.423, 6.46], [9.824, 3.409, 9.554], [1.286, 8.733, 9.069], [0.717, 2.59, 9.929], [6.157, 3.826, 15.587], [3.739, 0.462, 10.505], [8.358, 1.677, 8.63], [8.595, 7.397, 7.924], [8.01, 4.345, 7.736], [4.255, 6.638, 10.444], [7.079, 8.586, 5.971], [9.108, 0.507, 15.641], [4.397, 6.359, 8.847], [4.321, 5.8, 7.351], [5.394, 9.032, 16.417], [3.177, 9.57, 11.131], [8.899, 8.799, 10.327], [7.03, 3.599, 10.975], [9.594, 5.535, 11.925], [0.946, 1.65, 8.612], [9.332, 7.431, 9.474], [2.76, 8.645, 8.382], [5.991, 1.313, 9.874], [6.274, 3.021, 14.157], [8.089, 6.135, 5.744], [7.242, 4.876, 6.391], [0.938, 8.65, 17.891], [4.434, 1.782, 9.914], [2.723, 10.006, 12.626], [6.336, 0.711, 5.488], [4.126, 8.241, 10.861], [2.963, 5.932, 11.034], [6.229, 2.314, 7.528], [6.069, 1.818, 17.628], [2.371, 4.0, 12.874], [0.662, 1.818, 7.002], [0.393, 9.435, 6.394], [3.767, 2.085, 8.462], [6.037, 2.273, 5.93], [2.039, 2.406, 6.426], [8.977, 3.139, 8.199], [6.831, 1.205, 8.528], [8.804, 9.782, 11.676], [0.237, 0.528, 6.096], [6.647, 10.227, 7.907], [4.456, 2.57, 5.789], [3.451, 2.866, 7.045], [2.379, 4.095, 14.52], [1.895, 8.942, 5.953], [1.931, 4.83, 11.554], [9.952, 2.892, 6.917], [6.951, 3.549, 5.419], [3.434, 4.455, 7.327], [9.718, 8.455, 5.801], [8.378, 7.651, 6.336], [4.456, 3.168, 10.782], [1.719, 3.804, 10.298], [3.227, 8.516, 6.808], [10.229, 9.71, 12.477], [0.798, 4.145, 15.048], [0.755, 1.587, 11.176], [3.613, 6.975, 6.48], [5.531, 3.959, 13.071], [5.468, 5.742, 11.105], [6.135, 9.835, 6.41], [8.971, 6.22, 10.546], [0.512, 7.299, 9.246], [9.009, 5.955, 13.376], [0.296, 9.447, 8.008], [5.799, 5.492, 6.784], [5.579, 4.156, 11.452], [1.667, 9.385, 10.477], [1.366, 0.052, 22.052], [5.201, 8.807, 21.572], [1.147, 0.204, 16.392], [10.497, 0.056, 23.524], [1.051, 7.076, 19.965], [9.203, 1.802, 23.152], [1.365, 7.053, 22.05], [9.203, 8.801, 23.154], [7.677, 9.579, 12.819], [6.7, 9.874, 15.907], [0.67, 2.36, 17.692], [9.068, 7.106, 19.533], [5.246, 7.056, 23.531], [7.616, 6.93, 18.145], [8.058, 0.052, 23.58], [4.953, 5.171, 19.461], [2.478, 1.802, 21.768], [10.282, 5.379, 19.493], [3.618, 5.265, 17.737], [8.991, 3.474, 16.014], [10.498, 7.055, 23.525], [8.057, 3.553, 23.579], [3.95, 8.801, 23.156], [6.614, 7.053, 22.057], [4.199, 10.186, 16.396], [10.45, 5.308, 21.567], [2.479, 10.296, 17.916], [7.726, 1.803, 21.768], [6.433, 0.168, 19.825], [1.138, 0.158, 19.662], [0.036, 1.992, 15.755], [1.365, 3.553, 22.051], [4.793, 8.605, 19.545], [8.057, 7.052, 23.581], [5.246, 0.054, 23.529], [7.726, 5.304, 21.768], [3.894, 10.469, 19.561], [7.551, 3.632, 17.387], [7.728, 8.802, 21.768], [5.246, 3.554, 23.531], [3.95, 5.302, 23.157], [6.182, 5.354, 17.791], [0.816, 3.541, 19.928], [3.951, 1.801, 23.158], [7.564, 0.158, 18.179], [6.348, 7.013, 19.882], [10.451, 8.807, 21.568], [5.2, 5.307, 21.573], [6.11, 8.732, 17.949], [10.497, 3.554, 23.523], [2.805, 3.553, 23.579], [3.778, 6.867, 19.819], [5.698, 1.527, 14.462], [10.281, 1.729, 19.4], [6.241, 3.501, 19.873], [6.615, 0.052, 22.057], [8.58, 4.777, 18.689], [8.743, 8.877, 17.717], [9.552, 3.89, 12.0], [2.806, 0.052, 23.579], [9.745, 5.643, 15.207], [10.45, 1.807, 21.566], [2.479, 8.803, 21.764], [0.996, 5.334, 17.945], [9.202, 5.302, 23.153], [6.614, 3.553, 22.057], [5.199, 1.808, 21.573], [4.89, 1.834, 19.428], [3.251, 5.38, 14.941], [2.805, 7.052, 23.578], [10.181, 8.793, 19.436], [2.478, 5.303, 21.766], [7.709, 2.472, 13.503], [10.28, 9.158, 16.218], [5.152, 7.567, 15.837], [8.59, 0.876, 11.258], [2.256, 3.631, 18.21], [7.495, 0.301, 14.353], [4.806, 5.629, 16.06], [4.464, 1.677, 16.101], [8.252, 6.131, 16.432], [8.534, 1.996, 18.289], [3.69, 3.537, 19.677], [0.71, 1.449, 13.95], [9.092, 0.01, 19.597], [3.022, 2.807, 15.303], [3.354, 1.782, 17.869], [0.064, 7.38, 15.466], [2.32, 6.892, 18.345], [3.44, 8.512, 17.988], [8.34, 2.623, 11.724], [0.682, 5.795, 11.912], [1.071, 0.426, 12.552]]}, "structure_after_r2SCAN": {"cell_angstrom": [10.5, 10.5, 29.0], "elements": "O O Si Si O O O O O Si O O O Si Si Si O O Si O Si O O Si O Si O Si O O O O O O O Si Si O Si O Si Si Si O O O Si Si O Si O O O O Si O O Si O O O O O O Si O O O O O Si O Hf O O O O Hf Hf Hf O O O O O Hf O Hf O Hf O O O O Hf Hf O O Hf O O O Hf Hf Hf O O O O Hf O O Hf O O Hf Hf O O O O O O O O Hf O Hf O O O O Hf O O O Hf Hf O Hf O O Hf O O Sc O O Sc Sc Sc Sc O O O O O O O O Sc O Ti O Ti", "tags": "010111000101001111101011001110110110000000100001010000011011101101010011221212221111212121112222121211121222112221121122122111121112122122211212111111111111111111111", "positions_angstrom": [[4.548, 9.423, 6.46], [9.812, 3.412, 9.55], [1.286, 8.733, 9.069], [0.705, 2.588, 9.913], [5.921, 3.685, 15.402], [3.731, 0.492, 10.533], [8.358, 1.677, 8.63], [8.595, 7.397, 7.924], [8.01, 4.345, 7.736], [4.24, 6.659, 10.436], [7.079, 8.586, 5.971], [8.83, 0.4, 15.288], [4.397, 6.359, 8.847], [4.321, 5.8, 7.351], [5.108, 8.915, 16.105], [3.172, 9.589, 11.143], [8.9, 8.753, 10.268], [7.03, 3.644, 10.87], [9.532, 5.461, 11.83], [0.946, 1.65, 8.612], [9.335, 7.39, 9.442], [2.76, 8.645, 8.382], [5.988, 1.312, 9.876], [6.093, 2.938, 13.963], [8.089, 6.135, 5.744], [7.242, 4.876, 6.391], [0.625, 8.514, 17.577], [4.432, 1.795, 9.906], [2.696, 9.992, 12.636], [6.336, 0.711, 5.488], [4.105, 8.258, 10.853], [2.96, 5.927, 11.036], [6.229, 2.314, 7.528], [5.736, 1.647, 17.334], [2.258, 3.885, 12.74], [0.662, 1.818, 7.002], [0.393, 9.435, 6.394], [3.767, 2.085, 8.462], [6.037, 2.273, 5.93], [2.039, 2.406, 6.426], [8.977, 3.139, 8.199], [6.831, 1.205, 8.528], [8.751, 9.704, 11.614], [0.237, 0.528, 6.096], [6.647, 10.227, 7.907], [4.456, 2.57, 5.789], [3.451, 2.866, 7.045], [2.149, 4.083, 14.367], [1.895, 8.942, 5.953], [1.897, 4.814, 11.469], [9.952, 2.892, 6.917], [6.951, 3.549, 5.419], [3.434, 4.455, 7.327], [9.718, 8.455, 5.801], [8.378, 7.651, 6.336], [4.458, 3.226, 10.686], [1.72, 3.807, 10.194], [3.227, 8.516, 6.808], [10.159, 9.643, 12.447], [0.563, 4.034, 14.845], [0.714, 1.562, 11.129], [3.613, 6.975, 6.48], [5.449, 4.003, 12.947], [5.485, 5.805, 11.066], [6.135, 9.835, 6.41], [8.939, 6.146, 10.444], [0.512, 7.299, 9.246], [8.866, 5.883, 13.228], [0.296, 9.447, 8.008], [5.799, 5.492, 6.784], [5.585, 4.211, 11.343], [1.663, 9.411, 10.469], [0.989, -0.112, 21.715], [4.824, 8.642, 21.236], [0.836, 0.067, 16.089], [10.121, -0.108, 23.188], [0.708, 6.91, 19.616], [8.826, 1.638, 22.815], [0.988, 6.888, 21.714], [8.826, 8.636, 22.818], [7.558, 9.412, 12.653], [6.405, 9.823, 15.668], [0.37, 2.194, 17.395], [8.73, 6.965, 19.207], [4.869, 6.891, 23.194], [7.273, 6.828, 17.841], [7.681, -0.112, 23.243], [4.59, 5.025, 19.125], [2.101, 1.638, 21.431], [9.956, 5.227, 19.157], [3.294, 5.137, 17.41], [8.709, 3.38, 15.804], [10.122, 6.891, 23.188], [7.681, 3.389, 23.242], [3.573, 8.637, 22.819], [6.238, 6.888, 21.72], [3.896, 10.041, 16.072], [10.074, 5.144, 21.23], [2.162, 10.119, 17.593], [7.349, 1.638, 21.432], [6.074, 0.014, 19.512], [0.792, -0.002, 19.348], [-0.29, 1.892, 15.502], [0.989, 3.388, 21.714], [4.43, 8.426, 19.217], [7.68, 6.887, 23.244], [4.869, -0.11, 23.192], [7.35, 5.139, 21.431], [3.535, 10.282, 19.244], [7.224, 3.485, 17.168], [7.352, 8.638, 21.432], [4.87, 3.39, 23.194], [3.573, 5.138, 22.82], [5.853, 5.248, 17.49], [0.483, 3.395, 19.59], [3.574, 1.637, 22.821], [7.229, 0.005, 17.886], [5.977, 6.869, 19.566], [10.074, 8.643, 21.231], [4.823, 5.143, 21.236], [5.783, 8.601, 17.644], [10.121, 3.39, 23.186], [2.428, 3.389, 23.242], [3.397, 6.704, 19.488], [5.426, 1.469, 14.15], [9.958, 1.569, 19.089], [5.898, 3.336, 19.512], [6.238, -0.113, 21.72], [8.231, 4.632, 18.44], [8.429, 8.758, 17.391], [9.512, 3.809, 11.972], [2.429, -0.112, 23.242], [9.541, 5.522, 15.076], [10.074, 1.643, 21.229], [2.102, 8.639, 21.428], [0.618, 5.184, 17.556], [8.825, 5.138, 22.816], [6.237, 3.389, 21.72], [4.822, 1.644, 21.236], [4.53, 1.662, 19.111], [2.918, 5.457, 14.691], [2.428, 6.888, 23.241], [9.843, 8.646, 19.102], [2.101, 5.139, 21.43], [7.534, 2.386, 13.338], [9.987, 9.038, 15.892], [4.944, 7.456, 15.492], [8.531, 0.797, 11.222], [1.967, 3.471, 17.809], [7.212, 0.205, 14.086], [4.543, 5.522, 15.747], [4.216, 1.539, 15.837], [7.982, 6.043, 16.184], [8.218, 1.83, 17.978], [3.338, 3.382, 19.327], [0.624, 1.444, 13.793], [8.75, -0.146, 19.296], [2.87, 2.91, 15.249], [3.036, 1.595, 17.565], [-0.121, 7.249, 15.244], [1.967, 6.741, 17.967], [3.129, 8.334, 17.62], [8.291, 2.576, 11.612], [0.619, 5.742, 11.813], [1.014, 0.361, 12.476]]}, "run_times": ["melt and quench of 2 cells with the learned potential PET-MAD, 64 runs (165 atoms): 2,443 to 5,454 s each on 4 vCPUs (AMD EPYC, Intel Xeon).", "r²SCAN relaxation, 128 runs (165 atoms): 82 to 1,142 s each on 16 vCPUs (AMD EPYC, Intel Xeon).", "HSE06 single point, 4 runs (165 atoms): 401 to 666 s each on 16 vCPUs (AMD EPYC)."]}